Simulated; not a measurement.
{"formula": "Zr2FeZn", "space_group": "P4/mmm", "property": "optical response and colour of a metal", "method": {"name": "r²SCAN", "program": "dft", "known_error": "In our tests on 21 metals, its reflectance near 633 nm missed the measured one by 4 percentage points in the median, but by 19 to 28 in copper, TiN and AuAl₂, and in an earlier test by 38 in VN."}, "notes": ["The spectrum is that of independent particles, without local fields or spin–orbit coupling. The free electrons' damping isn't calculated, but taken as 0.1 eV. The transitions between bands are smeared by 0.1 eV, and their lifetimes, which would smooth peaks and dips, are left out.", "A reflectance is a flat surface's at normal incidence, and the colour is that of its mirror reflection in daylight. They and ε are means over polarisations. The film is free-standing and has that mean ε, and the sunlight is AM1.5G. The sphere is far smaller than the wavelength, and a value for a range is a mean over photon energy. The dip is the lowest clear local minimum from 390 to 750 nm, and its place is only rough.", "These are the figures of the magnetic order that is given, and can change much with that order. The plasma energy and colour can be far off if the moments are false.", "The lowest plasmon is taken as the first energy at which ε₁ rises through zero with an ε₂ under 2, or under 5 if that zero is sharp. The strongest peak of energy loss can lie far higher. Over 8 eV ε₁ often grazes zero, so the plasmon can be many eV wide, and another zero could have counted. Its energy hasn't been tested against measurement.", "The remaining notes are on the crystal's structure and ground state.", "r²SCAN puts the magnetic metals Cr, Fe and Co too low in energy beside many of their compounds, so one that has been made can seem unstable, most of all where that element is among its competing phases.", "r²SCAN can give a metal moments that are too large, or that the real one lacks, and can choose the wrong order."], "values": {"unscreened_plasma_energy_of_free_electrons_eV": 3.73, "least_unscreened_plasma_energy_over_polarisations_eV": 3.46, "polarisation_of_plasmon_and_onset": "across c", "lowest_plasmon_eV": 15.31, "interband_onset_eV": null, "reflectance_percent": {"450 nm": 50, "550 nm": 48, "633 nm": 49, "650 nm": 49}, "permittivity_at_633_nm": {"ε1": 5.0, "ε2": 18}, "dip_in_reflectance": {"wavelength_nm": 570, "reflectance_percent": 47}, "interband_ε2": {"0.5 eV": 50, "0.75 eV": 43, "1 eV": 33, "1.25 eV": 25, "1.5 eV": 19, "2 eV": 18, "3 eV": 18, "5 eV": 8.9}, "colour_CIELAB": {"L*": 75, "a*": 0, "b*": -2, "C*": 2}, "sunlight_absorbed_by_an_opaque_piece_percent": 46, "daylight_through_a_10_nm_film_percent": 24, "width_of_hyperbolic_range_eV": 0.0, "absorption_of_a_small_sphere_in_water_um2_per_um3": {"400 to 700 nm": 12, "700 to 1350 nm": 6.0}, "mean_interband_ε2_from_800_to_2500_nm": 33}, "structure": {"cell": {"a": 3.285, "c": 6.523}, "sites": [["Zr", "2g", 0, 0, 0.2359], ["Fe", "1c", 0.5, 0.5, 0], ["Zn", "1d", 0.5, 0.5, 0.5]], "relaxed_in": "r²SCAN", "starting_structure": "a calculated one from the Alexandria database"}, "ground_state": {"method": "r²SCAN", "program": "dft", "energy_above_hull_meV_per_atom": 52, "magnetic_order": "ferrimagnetic"}, "notes_on_the_results": {"notes": ["The free electrons' plasma energy is 3.73 eV (3.9 across c and 3.5 along c). The plasmon is given for light polarised across c, where the crystal conducts best. That polarisation's ε₁ first rises through zero at 1.51 eV, but with an ε₂ of 18 that is too damped to count as a plasmon. The lowest zero that is sharp, or has little loss, is the plasmon at 15.31 eV.", "For light polarised across c, the ε₂ of the transitions between bands is already over 1 at 0.3 eV, the lowest energy that is looked at, so no onset is given. A clear window, in which it stays under 1 just above the plasmon, is looked for only where the plasmon lies under 5 eV.", "The absorption of a small sphere of it in water has no strong, clear peak between 0.5 and 5 eV, but rises to 60 μm² per μm³ by 5 eV. The sphere's plasmon needs ε₁ near −3.5 and a small ε₂.", "From 0.48 eV to 1.50 eV, ε₁ is negative for one polarisation and positive for another, and that is the widest of several such stretches. But to count as hyperbolic it has to be larger in size than ε₂ in both, and no such range is 0.05 eV wide. Within that stretch it comes nearest at 1.39 eV, where ε is −3.2 + 20i across c and 3.8 + 23i along c."]}, "run_times": {"this_property": ["r²SCAN single point with independent-particle optics (4 atoms, 3,072 k-points, 1,536-point k-mesh for the optics, 65 bands, k·p interpolation between the k-points, spin-polarised): 2.2 min on 4 vCPUs (AMD EPYC)."]}}